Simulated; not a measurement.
{"step": "HfCp2* + H* → Hf(Cp)* + CpH*", "abbreviations": {"CpH": "cyclopentadiene, C5H6", "Cp": "cyclopentadienyl, C5H5"}, "face": "HfSi(210)", "about": "Part of a network of reactions for the thermal atomic layer deposition of HfSi on itself. The slab was cut from the crystal at rev-vdW-DF2's lattice (a = 6.878, b = 3.778, c = 5.234 Å), and is 6.0 Å thick, with its lowest 42% of atoms held and Si outermost. In rev-vdW-DF2 it had the lowest surface energy of 39 endings of 9 low-index faces that aren't polar, each in its smallest cell, at chemical potentials midway between those of the film's equilibria with its two neighbouring solids. In rev-vdW-DF2's tests of this slab with Cl, CO and an adatom, a finer k-mesh than the energies' moved an energy of adsorption by up to 0.004 eV (0.2%), a wider cell (where the site was the same) by 0.009 eV (0.5%), and more held layers by 0.07 eV (4.1%), where the percentages are of those energies' mean size.", "method": "Plane-wave PAW DFT in our DFT code. rev-vdW-DF2 made the structures and vibrations, from starts that learned potentials proposed, and r²SCAN+rVV10, optB88-vdW and RPBE are single points on those structures. optB88-vdW is close kin to rev-vdW-DF2, so their agreement shows little, and RPBE has no dispersion, so it binds large fragments too weakly. A star marks what is adsorbed. Each fragment is alone in its cell on a clean face, where a film that grows is crowded and rough. Energies are electronic, with no zero-point energy unless they say so. The slab is Hf48Si48, with its lowest 40 atoms held, in a cell of 2.14 nm² by 25 Å, with a dipole correction. Its k-mesh is 2×2 shifted for structures and 2×2 shifted for energies, which are extrapolated from a Gaussian smearing of 0.2 eV. Each energy had a search for lower electronic states. rev-vdW-DF2's also tested for a magnet, and the other methods have spin only where it found one. Wavenumbers are with the slab held still, so by the reduced mass the stretch of a bond to one of its atoms is too low, by up to about half where that atom is much the lighter. Reactants and products are each at their lowest found, and apart, from runs that aren't among those timed here. Atoms count as bonded within 1.22 times the sum of their covalent radii plus 0.1 Å, and hollows of different stacking aren't told apart.", "search": "The learned potential PET-MAD began 64 scans, and refined the lowest. Another learned potential climbed from 32 copies of the lowest tops. DFT tried 3 of the lowest paths, and a lower one may exist. Moves between sites and conformers are taken to be faster than the step. One calculator jumped between all these structures, which is the likely cause of any warning on its trajectory's energy.", "known_errors": ["Against 15 barriers of small molecules on Ru, Rh, Ir and NiAl, derived from measurements (three are those of functionals that match molecular beams, one of them RPBE), the mean absolute error was 0.41 eV (46% of the mean size) in rev-vdW-DF2, 0.50 (55%) in r²SCAN+rVV10, 0.35 (39%) in optB88-vdW and 0.16 (18%) in RPBE. On average rev-vdW-DF2 put the 7 from the gas 0.56 eV (77%) too low, the 5 splittings on the surface 0.29 eV (31%) too low and the 3 recombinations 0.28 eV (22%) too high. In rev-vdW-DF2, 29 differences between them of over 0.2 eV (0.87 on average) were 58% off, and 86% had the right sign. So rev-vdW-DF2 missed our pass mark (0.2 eV and 25%, with differences under 50% off and 85% right in sign). RPBE met it. Trends between faces are barely tested. No measured case had a halogen, a precursor or a large ligand, or was on Mo or a silicide.", "In all 26 whole reactions that were checked against tabulated enthalpies (of metal halides, carbonyls and RuO₄), all four methods put the way from the gaseous precursor to the film too far uphill, by a mean 1.6 to 1.9 eV a molecule (47% to 57% of the mean size). Their spread doesn't show this error, and how it's shared among the steps is unknown.", "A random 162 steps were searched again on PET-MAD alone, about three times as hard and from another seed. In rev-vdW-DF2 its top was over 0.1 eV lower (about 14% of a typical barrier) in 24, and that much higher in 11. Only 10 of the lower ones were converged saddles that lead to the products, and those were at most 0.5 eV lower.", "As a test of the program alone, VASP made r²SCAN+rVV10 single points on the same structures for 1099 steps of smaller fragments without spin. Its barriers differed from our DFT code's by a mean 0.004 eV (0.6% of their mean size), and by at most 0.03."], "outcome": "The top is a saddle that was converged on DFT's forces, with a negative curvature along its mode. DFT relaxations from its two sides gave the structures before and after it. Those could stop at 0.05 eV/Å, so either may be a shelf and no true minimum. It's the highest point of a path of several stages, not all of which DFT followed.", "top_above_the_reactants_eV": {"r²SCAN+rVV10": 1.49, "optB88-vdW": 1.38, "RPBE": 1.28}, "reaction_energy_eV": {"rev-vdW-DF2": 0.38, "r²SCAN+rVV10": 0.5, "optB88-vdW": 0.41, "RPBE": 0.34, "range": "0.16 eV, 39% of their mean size (0.12 eV without RPBE)", "signs": "agree"}, "rates": {"about": "By transition-state theory, at kT/h over the highest in free energy of the top and the two sides, with no tunnelling, diffusion or count of equivalent paths. Where two fragments meet, a constant is per site, and is to be multiplied by both coverages. The adsorbate's atoms vibrate harmonically on a rigid slab, with imaginary modes and those under 50 cm⁻¹ raised to that, which understates the entropy of what is loosely bound.", "°C": [200, 300, 400], "forward": {"rev-vdW-DF2_zero_point_change_to_the_top_eV": 0.03, "rev-vdW-DF2_prefactor_over_the_top_at_300_°C_per_s": "4.8e+13", "log10_rate_constant_per_s": {"rev-vdW-DF2": [-2.3, 0.5, 2.5], "r²SCAN+rVV10": [-2.6, 0.3, 2.3], "optB88-vdW": [-1.5, 1.2, 3.1], "RPBE": [-0.4, 2.1, 3.9], "range": [2.2, 1.8, 1.6], "range_without_RPBE": [1.1, 0.9, 0.8]}}, "backward": {"rev-vdW-DF2_zero_point_change_to_the_top_eV": -0.07, "rev-vdW-DF2_prefactor_over_the_top_at_300_°C_per_s": "4.3e+13", "log10_rate_constant_per_s": {"rev-vdW-DF2": [2.7, 4.7, 6.1], "r²SCAN+rVV10": [3.7, 5.5, 6.8], "optB88-vdW": [3.9, 5.7, 6.9], "RPBE": [4.3, 6.0, 7.2], "range": [1.6, 1.3, 1.1], "range_without_RPBE": [1.2, 1.0, 0.8]}}}, "in_rev-vdW-DF2": {"apart": {"HfCp2*": "Hf to 2 Hf and 2 Si; C to 1 Hf (×2); H to 1 Hf (×2)", "H*": "H to 2 Hf", "Hf(Cp)*": "Hf to 4 Hf and 2 Si; C to 1 Hf", "CpH*": "C to 1 Hf (×2); C to 2 Hf; C to 1 Si"}, "along_the_path": {"before": {"eV_against_the_top_on_the_structures_mesh": -0.72, "parting_Hf1–C16_Å": 2.36, "forming_C12–H22_Å": 1.11, "bonded": "Hf to 2 Hf and 1 Si; C to 1 Hf; H to 1 Hf"}, "top": {"eV_against_the_top_on_the_structures_mesh": 0.0, "parting_Hf1–C16_Å": 2.7, "forming_C12–H22_Å": 1.11, "bonded": "Hf to 2 Hf and 2 Si; C to 1 Hf (×2); H to 1 Hf"}, "after": {"eV_against_the_top_on_the_structures_mesh": -0.77, "parting_Hf1–C16_Å": 4.6, "forming_C12–H22_Å": 1.1, "bonded": "Hf to 4 Hf and 2 Si; C to 1 Hf (×2)"}}, "at_the_top": {"bonds_to_the_slab_Å": {"Hf1–Si(s)": [2.7, 2.76], "Hf1–Hf(s)": [3.12, 3.41], "C4–Hf(s)": [2.63], "H5–Hf(s)": [2.21], "C14–Hf(s)": [2.38]}, "own_bonds_Å": {"Hf1–C2": 2.53, "Hf1–C4": 2.5, "C2–C4": 1.44, "Hf1–C6": 2.54, "C4–C6": 1.44, "Hf1–C8": 2.54, "C6–C8": 1.4, "Hf1–C10": 2.52, "C2–C10": 1.41, "C8–C10": 1.44, "C12–C14": 1.53, "Hf1–C16": 2.7, "C14–C16": 1.46, "Hf1–C18": 2.7, "C16–C18": 1.45, "C12–C20": 1.49, "C18–C20": 1.37}, "bader_charge_e": 0.22, "bader_charges_e": {"Hf1": 1.38, "C2": -0.14, "C4": -0.31, "C6": -0.13, "C8": -0.14, "C10": -0.17, "C12": 0.01, "C14": -0.3, "C16": -0.2, "C18": -0.16, "C20": -0.04}, "work_function_eV": {"clean": 4.4, "with_it": 3.74}, "d_band_centre_of_the_bonded_atoms_when_clean_eV": 1.4, "moment_of_the_cell_μB": 0.31, "largest_move_of_a_slab_atom_Å": 0.21, "wavenumbers_cm-1": "84i 38 48 56 66 79 98 117 122 132 163 185 243 253 278 307 475 550 579 583 646 697 761 769 789 798 812 819 834 843 854 886 919 921 936 967 1005 1027 1034 1040 1067 1073 1097 1116 1212 1216 1225 1277 1325 1345 1365 1366 1400 1428 1477 2775 2811 2857 2956 3086 3112 3119 3129 3140 3144 3145", "structure_Å": "Hf1 0.00 0.00 1.71; C2 2.11 0.91 2.78; H3 2.54 1.85 2.44; C4 2.41 -0.38 2.24; H5 3.37 -0.61 1.71; C6 1.70 -1.36 3.01; H7 1.75 -2.43 2.87; C8 0.94 -0.67 3.97; H9 0.28 -1.14 4.70; C10 1.17 0.74 3.81; H11 0.72 1.53 4.41; C12 -4.22 -0.16 2.63; H13 -4.99 -0.47 3.37; C14 -3.41 -1.38 2.15; H15 -3.90 -2.36 2.22; C16 -2.10 -1.30 2.79; H17 -1.54 -2.19 3.09; C18 -2.04 -0.03 3.48; H19 -1.25 0.31 4.14; C20 -3.20 0.69 3.29; H21 -3.38 1.70 3.66; H22 -4.79 0.37 1.85; Si(s) 0.41 0.85 -0.88; Hf(s) -0.36 -1.76 -0.85; Hf(s) 2.65 -0.49 -0.38; Si(s) -1.93 0.64 -0.06; Hf(s) -3.61 -1.44 -0.23"}}, "notes": ["Whatever has over nine atoms other than H is in a wider cell than the rest. Each energy is taken against its own cell's clean slab."], "run_times": ["a search for a fragment's poses with the learned potential PET-MAD (117 atoms): 953 s on 16 vCPUs (AMD EPYC).", "a search for a step's saddles with the learned potential PET-MAD (118 atoms): 4,620 s on 16 vCPUs (Intel Xeon).", "rev-vdW-DF2 search for a saddle and its ends in our DFT code, with the learned potential PET-MAD choosing the steps (118 atoms): 12,626 s on 16 vCPUs (AMD EPYC).", "rev-vdW-DF2 relaxation of a slab in our DFT code (96 atoms): 89 s on 16 vCPUs (AMD EPYC).", "rev-vdW-DF2 single point on a slab in our DFT code, with a search for lower electronic states, 3 runs (96 to 118 atoms): 130 to 1,264 s each on 16 vCPUs (AMD EPYC, Intel Xeon).", "r²SCAN+rVV10 single point on a slab in our DFT code, with a search for lower electronic states, 2 runs (96 to 118 atoms): 327 to 1,014 s each on 16 vCPUs (AMD EPYC, Intel Xeon).", "optB88-vdW single point on a slab in our DFT code, with a search for lower electronic states, 2 runs (96 to 118 atoms): 138 to 640 s each on 16 vCPUs (AMD EPYC, Intel Xeon).", "RPBE single point on a slab in our DFT code, with a search for lower electronic states, 2 runs (96 to 118 atoms): 66 to 602 s each on 16 vCPUs (AMD EPYC, Intel Xeon).", "searches for saddles and their ends with a learned potential, and not DFT (118 atoms): 20 s on one shared H100.", "rev-vdW-DF2 force constants of an adsorbate by finite differences in our DFT code, 4 runs (118 atoms): 3,226 to 8,786 s each on 16 vCPUs (Intel Xeon)."]}